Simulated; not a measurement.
{"formula": "La4NiCl5", "space_group": "Immm", "property": "magnetic ground state among collinear orders", "method": {"name": "r²SCAN+rVV10", "program": "dft", "known_error": "On oxides and halides that come out as metals without a U in our tests, it told rightly whether a magnet has a net moment or is an antiferromagnet in 25 of 44, and gave moments to 32 of 38 that have no magnetic order. Its competing phases and elements may have used any of our builds. Put on one zero, their energies agreed within 0.13 meV per atom in nine of ten, but about one magnetic run in fifty ended in another state."}, "notes": ["The moments are spins alone, and a site's is that within a sphere whose radius is about 0.4 of its atom's shortest bond.", "A label such as La2 counts that element's sites, in the structure's order.", "The polarisation is averaged over about 0.1 eV.", "Without a U, r²SCAN+rVV10 can turn an insulating oxide or halide with moments into a metal.", "r²SCAN+rVV10 can give a metal moments that are too large, or that the real one lacks, and can choose the wrong order."], "caution": "Some of these results are doubtful; see the notes after them.", "structure": {"cell": {"a": 3.832, "b": 8.358, "c": 17.039}, "sites": [["La", "4g", 0, 0.2769, 0], ["La", "4i", 0, 0, 0.3148], ["Ni", "2c", 0.5, 0.5, 0], ["Cl", "2b", 0, 0.5, 0.5], ["Cl", "8l", 0, 0.2218, 0.1688]], "relaxed_in": "r²SCAN+rVV10", "starting_structure": "a calculated one from the Alexandria database"}, "values": {"magnetic_order": "ferromagnetic", "kind_of_order_is_decided_in_this_method": false, "net_moment_μB_per_formula_unit": 1.43, "magnetisation_T": 0.061, "site_moments_μB": {"La2": 0.26, "Ni": 0.1}, "spin_polarisation_at_fermi_level_percent": 33, "list_of_orders": [{"order": "parallel spins", "energy_meV_per_magnetic_atom": 0}, {"order": "spins opposed in all of the La2–La2 pairs at 5.10 Å", "energy_meV_per_magnetic_atom": 5.1}, {"order": "no moments", "energy_meV_per_magnetic_atom": 5.2}]}, "ground_state": {"method": "r²SCAN+rVV10", "program": "dft", "energy_above_hull_meV_per_atom": 17}, "notes_on_the_results": {"notes": ["By their coarse meshes of k-points, the list's energies can be several meV off.", "The magnetic order is undecided, since the lowest states are too close to rank with confidence. One of them has opposed spins and no net moment, and the values are for another.", "This is the lowest state found from 16 collinear starts. The list's distances and energies, per magnetic atom, are from rougher runs with fewer k-points, on the structure relaxed from parallel spins. With the two compared states relaxed and with the full k-points, the best other state lies 3.3 meV per magnetic atom higher. The atoms that count as magnetic here are half of the La."]}}